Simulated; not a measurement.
{"formula": "Sr2Au2Bi", "space_group": "Cmmm", "property": "phonon-limited electrical resistivity", "method": {"name": "An attempt at harmonic phonons and their coupling to the electrons by linear response in r²SCAN, without spin–orbit coupling", "program": "dft", "known_error": "In our tests, several metals that have been made had an imaginary phonon in PBEsol, and of the 48 that didn't, three had one in r²SCAN."}, "notes": ["The second relaxation and the linear response have no dispersion forces."], "structure": {"cell": {"a": 4.697, "b": 15.349, "c": 3.868}, "sites": [["Sr", "4i", 0, 0.127, 0], ["Au", "4j", 0, 0.2985, 0.5], ["Bi", "2c", 0.5, 0, 0.5]], "relaxed_in": "r²SCAN+rVV10", "starting_structure": "a calculated one from the Open Quantum Materials Database"}, "values": {"resistivity_300K_microohm_cm": null}, "ground_state": {"method": "r²SCAN+rVV10", "program": "dft", "energy_above_hull_meV_per_atom": 11, "magnetic_order": "none"}, "notes_on_the_results": {"notes": ["No value is given. In r²SCAN it has an imaginary harmonic phonon, of 2.3i meV at q = (0.4, 0, 0.33) in the reciprocal axes of the cell that is given. The crystal may distort, or be held by its atoms' own motion, or the functional may be wrong. A mode this small can also come from too few k-points. In that phonon, Bi has 73% of the atoms' mean square displacement and Sr 19%. That displacement is 81% along c and 19% along a. Of the mean square motion between Bi and its nearest neighbours (Au), nearly all is across the bonds. The interpolated phonons have a larger imaginary one, of 4.1i meV, which may be a real instability or the interpolation's fault. For the linear response, the crystal was first relaxed again in r²SCAN, where its volume is 2.3% larger. Spin–orbit coupling is left out, which may matter with Au and Bi."]}, "run_times": {"this_property": ["r²SCAN single point, 2 runs (5 atoms): 5 s (80 k-points) and 9 s (640 k-points) on 4 vCPUs (AMD EPYC).", "r²SCAN relaxation (5 atoms, 270 k-points, 5 steps): 10 s on 4 vCPUs (AMD EPYC).", "r²SCAN relaxation (5 atoms, 640 k-points, 5 steps): 6 s on 16 vCPUs (AMD EPYC).", "r²SCAN DFPT electron–phonon coupling with its ground state, Boltzmann resistivity and Eliashberg equations, completed despite an imaginary phonon (5 atoms, 405 k-points, 15-point q-mesh, 7,680-point fine k- and q-mesh): 9.2 min on 60 vCPUs (Intel Xeon).", "Together these used 9.3 vCPU-hours."]}}